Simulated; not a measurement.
{"formula": "BiTa7O19", "space_group": "P-6c2", "property": "point defect", "of": {"defect": "Ta on Bi's site"}, "method": {"name": "r²SCAN supercell at one k-point, searched from several starting structures in PBEsol, relaxed in VASP, given its energies by single points in our DFT code, corrected for its size, and set against HSE06's band edges", "program": "VASP 6.6.1 for the supercells' structures, with our DFT code for their energies, our DFT code for the band edges and the permittivity, and pydefect 0.10.1 for the correction", "known_error": "This sort of defect wasn't checked systematically, but donors' levels deeper than 0.1 eV were 0.4 eV from measured ones on average, and anion vacancies' 0.6 eV; formation energies were 0.5 eV off for Schottky and Frenkel pairs, nearly all in halides, and a like calculation of neutral oxygen vacancies was 0.8 eV off. All those tests but the oxygen vacancies' had VASP's energies for the supercells, and not our DFT code's. The cells weren't relaxed again in our DFT code, which would usually change the energies only slightly. A capture's relaxation and emission peak are more sensitive to that."}, "notes": ["Charges from +2 to −2 were calculated, in a supercell of 162 atoms whose images lie 10.8 Å apart. There, at one mean-value k-point, away from Γ, VASP relaxed 18 defect structures with PBEsol, and then, with r²SCAN, the best at each charge that the defect held. A relaxation stops, often at its first step in the second functional, once it is predicted to gain under 4 meV more in the first or 8 meV in the second, and that gain is counted. One that runs out of steps may have up to 50 meV left. The size correction (after Kumagai and Oba) uses a static permittivity of 40 to 75 by axis.", "Where Ta has a partly filled d or f shell, its levels are less sure, since r²SCAN misplaces such a shell.", "Each charge's spin was chosen at a k-point that splits degenerate levels, and in PBEsol unless another came close there, so a higher one may be the true one. Only the nearest neighbours are listed, so longer bonds may be left out. In such a compound of Bi and Ta, HSE06's gap may be too wide as well as too narrow, and the levels' depths err with it. The edges' error also passes into the formation energies of charged states, and of those with a shallow or localised carrier.", "The remaining notes are on the crystal's structure and ground state.", "With spin–orbit coupling a gap in r²SCAN is usually too narrow, so it needn't be nearer the real one than the gap without."], "caution": "Some of these results are doubtful; see the notes after them.", "values": {"host_band_gap_eV": 4.42, "stable_charges": [2, 1, 0], "transition_levels": [{"charges": "+2/+1", "above_valence_band_eV": 3.56, "below_conduction_band_eV": 0.86}, {"charges": "+1/0", "above_valence_band_eV": 4.37, "below_conduction_band_eV": 0.05}], "formation_energy_with_fermi_level_at_valence_band_top_eV": {"+2": -3.71, "+1": -0.15, "0": 4.21}, "formation_energy_with_fermi_level_in_mid_gap_eV": 0.7, "growth_for_these_energies": {"favours_the_defect": "most", "chemical_potentials_from_elements_at_0_K_eV": {"Ta": -4.14, "Bi": 0.0}, "in_equilibrium_with": ["elemental Bi", "solid Ta₂O₅ (structure by analogy)"]}, "opposite_growth": {"chemical_potentials_from_elements_at_0_K_eV": {"Ta": -8.11, "Bi": -2.05}, "in_equilibrium_with": ["O₂ gas at 1000 K and 1 bar", "solid BiTaO₄ from the Materials Project"], "adds_to_formation_energy_eV": 1.92}, "unpaired_electrons": {"+2": 0, "+1": 1, "0": 2}, "capture_of_a_carrier": {"charge_before": 1, "captures": "hole", "zero_phonon_line_eV": 3.56, "relaxation_energy_eV": 0.7, "mean_phonon_energy_meV": 79, "huang_rhys_factor": null, "classical_barrier_to_nonradiative_capture_eV": null, "emission_peak_if_radiative_eV": 2.86, "emission_width_at_300_K_eV": 0.58}}, "structure": {"cell": {"a": 6.226, "c": 20.055}, "sites": [["Bi", "2a", 0, 0, 0], ["Ta", "2c", "1/3", "2/3", 0], ["Ta", "12l", 0.0266, 0.3341, 0.1564], ["O", "4g", 0, 0, 0.134], ["O", "4h", "1/3", "2/3", 0.1669], ["O", "6k", 0.0437, 0.2922, 0.25], ["O", "12l", 0.0991, 0.3832, 0.0571], ["O", "12l", 0.4209, 0.0875, 0.6537]], "relaxed_in": "r²SCAN", "starting_structure": "a measured one from the Crystallography Open Database"}, "ground_state": {"method": "r²SCAN", "program": "our DFT code", "energy_above_hull_meV_per_atom": 0, "magnetic_order": "none"}, "notes_on_the_results": {"notes": ["Aligned by the mean electrostatic potential, HSE06's valence-band top lies 0.55 eV below r²SCAN's, and its conduction-band bottom 0.30 eV above r²SCAN's, whose gap is 3.57 eV with the supercell's settings. These values leave out spin–orbit coupling, which narrows the ground state's gap by 0.31 eV. Unless it is said below, a deep level stays put while those edges move, so its depth changes by that edge's shift.", "The formation energies and levels are from single points in our DFT code with r²SCAN, at the same k-point, on the structures that VASP relaxed: the perfect cell's and the defect's at charges of +2, +1, 0 and −2. The elements' energies are our DFT code's too, as the chemical potentials are. The structures, the spins, the orbitals that decide which states count and the relaxation that follows a capture are VASP's. So are r²SCAN's own gap and band edges above, and the energy by which the perfect crystal traps a carrier, which therefore compares only roughly with the energies here.", "At a charge of 0 the electron has a wide orbital made of the band's own states, so that electron's energy is counted from the conduction-band bottom, and moves with it from r²SCAN to HSE06.", "At a charge of +2, it has 6 O at 2.06 Å, where Bi had 8 O at 2.43 to 2.69 Å (of which 2 O are now 3.01 Å away). At a charge of +1, with one unpaired electron and 80% of the atoms' spin on one Ta, it has 6 O at 2.13 Å, where Bi had 8 O at 2.43 to 2.69 Å (of which 2 O are now 2.99 Å away). At a charge of 0, with two unpaired electrons and 38% of the atoms' spin on one Ta, it has 6 O at 2.13 Å, where Bi had 8 O at 2.43 to 2.69 Å (of which 2 O are now 2.99 Å away).", "At a charge of +1 the defect can capture a hole from the valence-band top, which frees 3.56 eV. The atoms then move, by 1.6 amu^½ Å in mass-weighted distance, and give 0.70 eV to phonons, so the emission peaks at 2.86 eV. Of that relaxation, 0.18 eV is the correction for the cell's size, mostly for the ions' polarisation beyond it. The motion and its forces are only those within the cell. By the forces that set off that motion, the phonons' mean energy is 79 meV. That makes the band 0.56 eV wide at half its height in the cold, and 0.58 eV at 300 K. The classical barrier to capture and the Huang–Rhys factor are too sensitive to the small forces that were left on the initial structure to be given. Any error in HSE06's gap passes into these energies. Stiff modes rule the phonons' mean energy, so a Huang–Rhys factor made from it would be a lower bound. This isn't the light of a transition within Ta's own d or f shells, which wasn't calculated. The hole is taken from its band's edge, though by this method it first traps itself in this crystal, by 0.62 eV, which would lower the zero-phonon line by as much. In our tests in GaN, this method's emission peaks were 0.15 to 0.9 eV too low.", "With the Fermi level at the valence-band top, the formation energy is 13.68 eV at a charge of −2. By these runs that charge is never stable, and in a larger cell the defect may not keep it.", "O₂ is taken as no richer than at 1000 K and 1 bar, and all else is at 0 K. With the Fermi level less than 1.86 eV above the valence-band top its energy is below zero, so it would form until it had pushed the Fermi level back.", "The remaining notes are on the crystal's structure and ground state.", "The ground state's band edges weren't searched for again with spin–orbit coupling, so its gap with that may be too wide.", "Without spin–orbit coupling, a wide gap in r²SCAN of an oxide of Bi is typically within about 10% of the measured edge of absorption."]}, "run_times": {"this_property": ["Our DFT code, r²SCAN single point, 6 runs: from 49 s (54 atoms, 32 k-points) to 4.3 min (162 atoms, 1 k-point, spin-polarised, charged cell) on 4 vCPUs, summing to 17 min.", "Our DFT code, HSE06 single point with band energies (54 atoms, 9 k-points, bands at 1 k-point): 3.2 min on 16 vCPUs (AMD EPYC).", "Our DFT code, r²SCAN single point with band energies (54 atoms, 50 k-points, bands at 4 k-points): 45 s on 4 vCPUs (Intel Xeon 6975P-C).", "Our DFT code, r²SCAN DFPT Γ-point phonons, permittivity and Born charges with their ground state (54 atoms, 32 k-points, further k-points of its own for the field's response): 8.1 min on 16 vCPUs (AMD EPYC).", "pydefect, finite-size charge corrections, 17 runs: 2 to 3 s each on 4 vCPUs, summing to 43 s.", "Its runs, timed or not, include those on the perfect crystal, and any on an element, but not those behind its hull of competing phases."]}}